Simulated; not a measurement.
{"formula": "BaSr3Zn2", "space_group": "P4mm", "property": "relaxed structure and formation energy", "method": {"name": "r²SCAN", "program": "dft", "known_error": "On layered and molecular crystals in our tests, it missed measured formation enthalpies by 0.09 eV per atom on average, and without dispersion forces made volumes 4% too large. Its competing phases and elements may have used any of our builds. Put on one zero, their energies agreed within 0.13 meV per atom in nine of ten, but about one magnetic run in fifty ended in another state."}, "notes": ["A learned potential took the relaxation's first steps, and DFT finished it. No distortion of lower symmetry was looked for, except any that an order of spins or orbitals brings, so the crystal may be unstable against one.", "The states at the Fermi level are averaged over about 0.1 eV.", "A label such as Sr1 counts that element's sites, in the structure's order."], "caution": "Some of these results are doubtful; see the notes after them.", "structure": {"cell": {"a": 4.008, "c": 14.642}, "sites": [["Ba", "1a", 0, 0, 0], ["Sr", "1a", 0, 0, 0.2596], ["Sr", "1b", 0.5, 0.5, 0.4947], ["Sr", "1b", 0.5, 0.5, 0.7486], ["Zn", "1a", 0, 0, 0.6218], ["Zn", "1b", 0.5, 0.5, 0.1376]], "relaxed_in": "r²SCAN", "before_relaxation": {"source": "a calculated one from the Open Quantum Materials Database", "space_group": "P4mm", "cell": {"a": 4.006, "c": 14.334}, "sites": [["Ba", "1a", 0, 0, 0], ["Sr", "1a", 0, 0, 0.2688], ["Sr", "1b", 0.5, 0.5, 0.5002], ["Sr", "1b", 0.5, 0.5, 0.7618], ["Zn", "1a", 0, 0, 0.6334], ["Zn", "1b", 0.5, 0.5, 0.1407]]}}, "values": {"formation_energy_eV_per_atom": null, "cohesive_energy_eV_per_atom": 1.86, "band_gap_eV": 0.0, "states_at_fermi_level_per_eV_per_atom": 0.57, "unenhanced_sommerfeld_coefficient_mJ_per_K2_per_mol_of_atoms": 1.34, "density_g_per_cm3": 3.75, "volume_Å3_per_atom": 39.2, "magnetic_order": "ferrimagnetic", "kind_of_order_is_decided_in_this_method": true, "net_moment_μB_per_formula_unit": 0.1, "dimensions_of_bonding": 2, "is_polar": true, "nearest_neighbours_Å": {"Sr–Zn": 3.35, "Ba–Zn": 3.48}, "neighbours": {"Ba": "4 Zn at 3.48 Å, 1 Sr at 3.80 Å and 4 Ba at 4.01 Å", "Sr1": "4 Zn at 3.35 Å, 1 Ba at 3.80 Å and 4 Sr at 4.01 Å", "Sr2": "4 Zn at 3.39 Å and 5 Sr (1 at 3.72 and 4 at 4.01 Å)", "Sr3": "4 Zn at 3.39 Å and 5 Sr (1 at 3.72 and 4 at 4.01 Å)", "Zn1": "8 Sr at 3.39 Å [cube]", "Zn2": "4 Sr at 3.35 Å and 4 Ba at 3.48 Å"}, "energy_above_hull_meV_per_atom": null}, "notes_on_the_results": {"notes": ["The energy above the hull has no value, since the competing phases weren't searched for spins that no one atom holds, which could lower them too. Nor were the elements, so the formation energy, which such spins could change by much of its size, has no value either.", "The strongest bonds, judged by their lengths, form layers, and the shortest contact between those is Sr–Sr at 4.46 Å.", "The spin density's absolute value adds up to 1.10 μB per formula unit, and the moments within atomic spheres, without their signs, to 0.14. Before it's relaxed, this state lies 3.6 meV per atom below the one without spin, and 3.5 on a finer k-mesh. DFT often gives a metal weak moments that the real one lacks, so this one's may not be real.", "The lowest antiferromagnetic state lies 1.6 meV per atom above this one, with the full k-points and before either is relaxed.", "The Sr–Sr contact of 4.46 Å isn't counted as a bond, but is at most 5% longer than the bonds in Sr metal, so the crystal's bonding may well be three-dimensional after all."]}, "run_times": {"relaxation_and_ground_state": ["The learned potential PET-MAD, first guess at the structure, which DFT may not use (6 atoms): 18 s on 4 vCPUs (Intel Xeon).", "r²SCAN single point, 4 runs (6 atoms): from 7 s (243 k-points, light settings) to 29 s (36 k-points, spin-polarised) on 4 vCPUs (AMD EPYC), summing to 81 s.", "r²SCAN relaxation (6 atoms, 243 k-points, 5 steps): 22 s on 4 vCPUs (AMD EPYC).", "r²SCAN relaxation (6 atoms, 392 k-points, 5 steps): 14 s on 16 vCPUs (AMD EPYC).", "r²SCAN single point, 18 runs: from 22 s (6 atoms, 128 k-points, light settings) to 8.0 min (12 atoms, 196 k-points, spin-polarised) on 4 vCPUs (Intel Xeon), summing to 43 min.", "r²SCAN relaxation (6 atoms, 392 k-points, spin-polarised, 5 steps): 4.4 min on 4 vCPUs (Intel Xeon).", "r²SCAN single point with band energies (6 atoms, 392 k-points, bands at 111 k-points, spin-polarised): 2.5 min on 4 vCPUs (Intel Xeon).", "Together these used 3.5 vCPU-hours."]}}